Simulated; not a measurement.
{"formula": "AgGa3(BO3)4", "space_group": "R32", "property": "lattice thermal conductivity", "of": {"temperature_K": 300}, "method": {"name": "the phonons' Boltzmann equation with three-phonon, four-phonon and isotope scattering but none by electrons or spins, and wave-like tunnelling between branches, on forces from r²SCAN", "program": "The DFT code, phono3py 4.13 and FourPhonon 1.3, with our own scripts for the force constants", "known_error": "In our tests near 300 K, some in PBEsol, crystals that were too anharmonic for this method or had imaginary modes came out at 0.3 to 4 times the measured value."}, "notes": ["The crystal is taken as perfectly ordered, and any mixing of its elements on one kind of site, as in a solid solution, would usually lower the conductivity, and greatly if their masses differ widely.", "The supercells' electrons are smeared by 0.2 eV, which weakens any anomaly that comes from the Fermi surface.", "Wavevectors q are in the reciprocal axes of the conventional cell. After ≡ comes the shortest equivalent one.", "The remaining notes are on the crystal's structure and ground state.", "Without a U, r²SCAN can turn an insulating oxide or halide with moments into a metal.", "r²SCAN can give a metal moments that are too large, or that the real one lacks, and can choose the wrong order."], "caution": "Some of these results are doubtful; see the notes after them.", "values": {"conductivity_W_per_m_K": null}, "structure": {"cell": {"a": 9.453, "c": 7.402}, "sites": [["Ag", "3a", 0, 0, 0], ["Ga", "9d", 0.5539, 0, 0], ["B", "3b", 0, 0, 0.5], ["B", "9e", 0.4479, 0, 0.5], ["O", "9e", 0.592, 0, 0.5], ["O", "9e", 0.8547, 0, 0.5], ["O", "18f", 0.0293, 0.2175, 0.182]], "relaxed_in": "r²SCAN", "starting_structure": "a calculated one from the Alexandria database"}, "ground_state": {"method": "r²SCAN", "program": "dft", "energy_above_hull_meV_per_atom": 86, "magnetic_order": "ferromagnetic"}, "notes_on_the_results": {"notes": ["The conductivity isn't settled, since at 300 K the calculated widths of its phonons are on average 8.1% of their frequencies, and we trust this perturbation theory only up to 8%. The fitted force constants give no imaginary phonon.", "The solution itself came to 1.24 W/(m K), as a mean over directions. That and the figures below may be far off, and count as no values. In our tests, crystals that were too anharmonic mostly came out at 0.4 to 0.9 times their measured conductivities, but CuI at 4 times. The force constants were fitted to the forces in 70 randomly displaced supercells, without the long-range forces of Born charges, which need a gap.", "By direction, the solution came to 1.33 W/(m K) in the plane of a and b, and 1.07 along c.", "The forces are those of the ferromagnetic state that was calculated, at 0 K. Heat that the spins carry is left out, and so is their scattering of phonons. That scattering would lower the lattice's part, above all where the spins are disordered. In r²SCAN the crystal has no gap, or one of under 0.1 eV. Heat that electrons carry, which is most of a good metal's, is left out, and so is their scattering of phonons. In our test, InAs, InSb and black phosphorus, whose calculated gaps are under 0.1 eV, came within 13% of their measured conductivities. Cu, TiC and θ-TaN came within 15% of the lattice's part in published calculations that have that scattering, but W was 4 times as high. Al was about 2 to 3.5 times as high as published even without it. TiN, HfN, TaC and NbC, which were checked for their high values, were 4 to 9 times as high as published lattice parts.", "The heat capacity is 2.80 MJ/(m³ K). In displacements as large as classical thermal motion's, the cubic forces are 15% of the harmonic ones. The strongest bonds set that figure, which says little of a loosely held atom. Over all the modes, most of which carry little heat, the phonons' widths are on average 8.1% of their frequencies. Four-phonon collisions make 14% of the scattering of those that carry the heat.", "Half of the heat is carried by phonons below 158 cm⁻¹, and nine tenths below 411, in a spectrum that reaches 1329 and whose widest gap runs from 1003 to 1218. Half is carried by free paths of over 1.0 nm, in modes that hold 5.3% of the heat capacity. Half is carried by phonons that are faster than 2.1 km/s, and half by those that live longer than 0.65 ps. These medians follow whichever modes still carry the heat, so more scattering can raise them.", "By frequency, in steps of 50 cm⁻¹ from zero, the shares of the heat are 25, 7, 16, 9, 7, 6, 7, 11, 6 and 2%, with 3% above 500. By branch, counted from the lowest at each wavevector, the first 6 carry 12, 14, 4, 7, 5 and 6%, and the other 54 together 52%.", "These are the 8 modes with the largest shares of the heat on this mesh of 375 wavevectors, each with its number of equivalent wavevectors, its frequency, speed and lifetime, and their joint share: branch 2 at q = (1/5, 0, 0), ×6, 36 cm⁻¹, 3.9 km/s, 6.8 ps, 8.9%; branch 1 at q = (1/5, 0, 0), ×6, 27 cm⁻¹, 3.2 km/s, 5.5 ps, 4.8%; branch 1 at q = (1/5, 0, 1/5), ×6, 42 cm⁻¹, 3.0 km/s, 3.6 ps, 2.7%; branch 2 at q = (0, 1/5, 1/5), ×6, 47 cm⁻¹, 2.9 km/s, 3.1 ps, 2.2%; branch 1 at q = (0, 0, 1/5), ×2, 29 cm⁻¹, 2.9 km/s, 5.7 ps, 1.7%; branch 2 at q = (1/5, 0, 1/5), ×6, 44 cm⁻¹, 2.3 km/s, 2.6 ps, 1.2%; branch 2 at q = (0, 0, 1/5), ×2, 31 cm⁻¹, 3.4 km/s, 2.5 ps, 1.1%; branch 6 at q = (1/5, 1/5, 0), ×6, 127 cm⁻¹, 6.4 km/s, 0.38 ps, 1.0%. The modes nearest Γ also stand for the longer waves that the mesh misses, so their shares, and those of the lowest frequencies, depend on the mesh.", "It would be 11% higher without four-phonon scattering, 1% higher with one isotope of each element, and the same by relaxation times. Tunnelling between modes gives 46% of it, or 0.57 W/(m K), which is left out of the shares of the heat above. Our own correction for the longest sound waves, which phono3py's mesh samples poorly, gives 5% of the conductivity. In grains of 100 nm, whose walls scatter every phonon, it is 1.21 W/(m K), or 98% as much. That includes 0.57 W/(m K) of tunnelling, which was calculated again with the walls' scattering added to the modes' widths. Of the heat in those grains, tunnelling aside, half is carried below 169 cm⁻¹ and nine tenths below 413, and the lowest three branches carry 27%. With tunnelling, the conductivity within such a grain is 1.29 W/(m K) along a, 1.29 along b and 1.04 along c. Tunnelling isn't calculated again for the mean values without four-phonon scattering and with one isotope of each element, but is held at 0.57 W/(m K).", "By the fitted force constants, the lowest optical mode at Γ is 69 cm⁻¹, moving the atoms mostly along c, with 78% of its kinetic energy on Ag and 12% on O; and the lowest mode of the waves that double the cell, at q = (0, 1/2, 1) ≡ (1/2, 1/2, 0), is 42 cm⁻¹, moving the atoms mostly perpendicular to c, with 88% of its kinetic energy on Ag. A mode can be low because its atoms are heavy, so these shares needn't show which atom is held most loosely.", "At 300 K its phonons are strongly damped. Heat then also shifts their frequencies, which is left out, and can change the value by a third or more.", "Its harmonic spectrum, by frozen waves, has a mode of 46i cm⁻¹ at Γ, so the crystal may distort at 0 K, and all of this is for the undistorted structure. r²SCAN can invent an imaginary mode in a magnetic metal: in our test it gave a stable ferromagnet (hcp Co) a large one, in two programs. In those waves only one wavevector has an imaginary mode, as in that test, so it may well be invented, and the same error may be in the other modes."]}, "run_times": {"this_property": ["Drawing of randomly displaced supercells: 2 s on 4 vCPUs (Intel Xeon).", "r²SCAN single point, 74 runs (spin-polarised): from 17 s (60 atoms, 32 k-points) to 6.9 min (100 atoms, 72 k-points) on 16 vCPUs, summing to 84 min.", "phono3py and FourPhonon, phonon Boltzmann transport with three-phonon scattering and randomly sampled four-phonon processes, after a fit of force constants to given forces (20 atoms, 375 three-phonon q-points): 3.8 min on 16 vCPUs (AMD EPYC).", "Together these used 23 vCPU-hours."]}}